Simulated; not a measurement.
{"formula": "Na3Mn2ScSe6", "space_group": "C2/m", "property": "plasma frequency and Fermi velocity", "method": {"name": "r²SCAN", "program": "The DFT code and BoltzTraP2 26.3.1", "known_error": "In our tests on 28 metals, its plasma frequencies missed the measured ones by 13% in the median and were mostly too high, most of all in the magnets Fe and FeSn, at 1.7 and 2.6 times the measured."}, "notes": ["BoltzTraP2 interpolated the bands from 1642 irreducible k-points. The sums over the Fermi surface are at 300 K, without spin–orbit coupling. The plasma frequency is Drude's, unscreened. All electrons are taken to have one mean free path λ, which isn't calculated. Correlations that make electrons heavier are left out.", "These are the figures of the magnetic order that is given, and can change much with that order.", "The remaining notes are on the crystal's structure and ground state.", "Without a U, r²SCAN can turn an insulating sulfide or selenide with moments into a metal, as r²SCAN did GaV₄S₈ in our tests, though most such metals had no gap in HSE06 either.", "r²SCAN can give a metal moments that are too large, or that the real one lacks, and can choose the wrong order."], "values": {"plasma_frequency_eV": 1.43, "rms_fermi_velocity_1e5_m_per_s": 2.16, "resistivity_times_mean_free_path_1e-16_ohm_m2": 55.6, "lowest_plasma_frequency_eV": 0.94, "highest_plasma_frequency_eV": 1.68, "resistivity_times_mean_free_path_along_best_axis_1e-16_ohm_m2": 41.6, "resistivity_times_mean_free_path_along_worst_axis_1e-16_ohm_m2": 104, "spin_polarisation_of_current_percent": 100}, "structure": {"cell": {"a": 6.643, "b": 11.501, "c": 7.247, "beta": 107.84}, "sites": [["Na", "2a", 0, 0, 0], ["Na", "4g", 0, 0.3346, 0], ["Mn", "4h", 0, 0.1667, 0.5], ["Sc", "2d", 0, 0.5, 0.5], ["Se", "4i", 0.2283, 0, 0.7122], ["Se", "8j", 0.242, 0.3288, 0.7121]], "relaxed_in": "r²SCAN", "starting_structure": "a calculated one from the Alexandria database"}, "ground_state": {"method": "r²SCAN", "program": "dft", "energy_above_hull_meV_per_atom": 20, "magnetic_order": "ferromagnetic"}, "notes_on_the_results": {"notes": ["The plasma frequency is 1.68 eV at 2° from a, 1.54 along b and 0.94 at 2° from the normal to the ab plane, with a root mean square of 1.43.", "The resistivity times λ is 41.6 × 10⁻¹⁶ Ω m² at 2° from a, 49.3 along b and 104 at 2° from the normal to the ab plane, with a harmonic mean of 55.6.", "The mean plasma frequency is 1.43 eV for the majority spin and 0.00 eV for the minority spin, which add in squares. In these sums the two spins have 0.37 and 0.00 states per eV and atom. With one relaxation time, the current's spin polarisation is 100%, in favour of the majority spin."]}, "run_times": {"this_property": ["r²SCAN single point with band energies, 9 runs (12 atoms, 8×8×8 k-mesh, spin-polarised): from 70 s (bands at 88 k-points) to 2.0 min (bands at 320 k-points) on 16 vCPUs (Intel Xeon), summing to 15 min.", "BoltzTraP2, band interpolation and Boltzmann transport, 4 runs (12 atoms, 8 bands): from 2 s (88 irreducible k-points) to 17 s (1,642 irreducible k-points) on 4 vCPUs, summing to 25 s.", "Together these used 4.0 vCPU-hours."]}}